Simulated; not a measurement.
{"series": "A free film of Hf0.5Zr0.5O2 with faces that come from the fluorite cube's {100}, 8 layers of cations thick, at its crystal's own lattice, bare", "what_changes": "the phase and its face", "about": "These values are gathered from the members' own records, and the series may have further members that aren't given here. A pair of members is compared in the methods that have both. The methods disagree on it if two put it in opposite orders, each by more than any stated margin, and it's otherwise too close to tell if one is within that margin. Signs are counted likewise. A percentage is null where the mean size is within the margin. Agreement between methods doesn't show that they're right.", "quantities": [{"quantity": "the mean surface energy of its two faces, in J/m²", "methods_and_checks": ["Single points, in VASP unless another code is named, on r²SCAN+rVV10 structures that the learned potential PET-MAD searched, at 0 K with static nuclei. One-shot HSE06 is HSE06's energy and levels on r²SCAN+rVV10's orbitals, without self-consistency. r²SCAN+rVV10's bare surface energies, as means over Wulff shapes, against 17 measured on oxides, nearly all by calorimetry on powders: 28% off on average (our mark is 25%), and 7 are too large in size; the changes between them are 79% off (mark 50%), and 37 of 49 go the right way. This missed our marks. The measurements disagree too: monoclinic ZrO2 has 3.45 J/m² by its heat of solution (Radha et al., 2009), and 1.93 by that of adsorbing water (Drazin and Castro, 2015). r²SCAN+rVV10's shifts of the outer atoms, against 18 from diffraction on TiO2, Al2O3, MgO and ZnO: 64% off on average (our mark is 40%), and 12 are too large in size; 16 of 18 have the right sign. This missed our marks. A search with twice the effort, from another seed, found a lower form, by over 0.02 J/m², in 0 of 40 bare films that keep their phase. The largest gain was 0.00 J/m², or 0% of their mean surface energy. The records give the forms so found, but a film with no such start may have missed as much."], "members": [{"member": "antipolar orthorhombic (Pbca), (001)", "note": "It was cut through a plane of cations, which left at least one face grooved or stepped, with its outer plane only partly filled. Its layers here are equal groups of cations in order of their heights as cut, and one may span two planes.", "r²SCAN+rVV10": 2.084, "r²SCAN": 1.809, "PBEsol": 1.662, "LDA": 1.907, "one-shot HSE06": 1.655}, {"member": "antipolar orthorhombic (Pbca), (010)", "r²SCAN+rVV10": 2.09, "r²SCAN": 1.824, "PBEsol": 1.696, "LDA": 1.931, "one-shot HSE06": 1.658}, {"member": "antipolar orthorhombic (Pbca), (100)", "r²SCAN+rVV10": 2.233, "r²SCAN": 1.983, "PBEsol": 1.829, "LDA": 2.052, "one-shot HSE06": 1.846, "HSE06": 1.841}, {"member": "monoclinic (P2₁/c), (001)", "r²SCAN+rVV10": 1.931, "r²SCAN": 1.674, "PBEsol": 1.622, "LDA": 1.908, "one-shot HSE06": 1.546, "HSE06": 1.544}, {"member": "monoclinic (P2₁/c), (010)", "r²SCAN+rVV10": 1.709, "r²SCAN": 1.486, "PBEsol": 1.415, "LDA": 1.665, "one-shot HSE06": 1.379, "HSE06": 1.378}, {"member": "monoclinic (P2₁/c), (100)", "r²SCAN+rVV10": 2.064, "r²SCAN": 1.834, "PBEsol": 1.696, "LDA": 1.918, "one-shot HSE06": 1.717, "HSE06": 1.714}, {"member": "non-polar orthorhombic (Pbcn), (001)", "r²SCAN+rVV10": 1.938, "r²SCAN": 1.718, "PBEsol": 1.597, "LDA": 1.805, "one-shot HSE06": 1.587, "HSE06": 1.583}, {"member": "non-polar orthorhombic (Pbcn), (010)", "r²SCAN+rVV10": 1.628, "r²SCAN": 1.424, "PBEsol": 1.325, "LDA": 1.528, "one-shot HSE06": 1.327, "HSE06": 1.324}, {"member": "non-polar orthorhombic (Pbcn), (100)", "note": "A film that we count as having left this phase is 0.15 J/m² lower in r²SCAN+rVV10. Any faces with which it leaves its phase are passed over, so its faces needn't be those that it has at other thicknesses.", "r²SCAN+rVV10": 2.257, "r²SCAN": 2.033, "PBEsol": 1.858, "LDA": 2.059, "one-shot HSE06": 1.885, "HSE06": 1.879}, {"member": "polar orthorhombic (Pca2₁), (001)", "note": "It has left its phase, as it was cut, and its middle fits the monoclinic (P2₁/c) crystal."}, {"member": "polar orthorhombic (Pca2₁), (010)", "note": "A film that we count as having left this phase is 0.12 J/m² lower in r²SCAN+rVV10. Any faces with which it leaves its phase are passed over, so its faces needn't be those that it has at other thicknesses.", "r²SCAN+rVV10": 2.202, "r²SCAN": 1.962, "PBEsol": 1.805, "LDA": 2.023, "one-shot HSE06": 1.833, "HSE06": 1.829}, {"member": "polar orthorhombic (Pca2₁), (100)", "r²SCAN+rVV10": 1.882, "r²SCAN": 1.609, "PBEsol": 1.55, "LDA": 1.829, "one-shot HSE06": 1.458, "HSE06": 1.455, "PBEsol in Quantum ESPRESSO": 1.54}, {"member": "tetragonal (P4₂/nmc), (001)", "r²SCAN+rVV10": 1.705, "r²SCAN": 1.427, "PBEsol": 1.397, "LDA": 1.709, "one-shot HSE06": 1.299, "HSE06": 1.3}, {"member": "tetragonal (P4₂/nmc), (110)", "note": "A film that we count as having left this phase is 0.56 J/m² lower in r²SCAN+rVV10. Any faces with which it leaves its phase are passed over, so its faces needn't be those that it has at other thicknesses.", "r²SCAN+rVV10": 2.06, "r²SCAN": 1.763, "PBEsol": 1.727, "LDA": 2.081, "one-shot HSE06": 1.626, "HSE06": 1.626}], "agreement": {"margin": 0.02, "all methods": {"on_each_member's_sign": {"agree": 13, "disagree": 0}, "on_each_pair's_order": {"agree": 61, "disagree": 11, "too_close_to_tell": 6}}, "r²SCAN against r²SCAN+rVV10": {"on_each_member's_sign": {"agree": 13, "disagree": 0}, "on_each_pair's_order": {"agree": 71, "disagree": 0, "too_close_to_tell": 7}, "mean_difference": -0.249, "mean_absolute_difference_as_percent_of_the_mean_size": 12.6, "mean_absolute_difference_in_changes_between_members_as_percent_of_their_mean_size": 13.7}, "PBEsol against r²SCAN+rVV10": {"on_each_member's_sign": {"agree": 13, "disagree": 0}, "on_each_pair's_order": {"agree": 70, "disagree": 2, "too_close_to_tell": 6}, "mean_difference": -0.354, "mean_absolute_difference_as_percent_of_the_mean_size": 17.9, "mean_absolute_difference_in_changes_between_members_as_percent_of_their_mean_size": 21.8}, "LDA against r²SCAN+rVV10": {"on_each_member's_sign": {"agree": 13, "disagree": 0}, "on_each_pair's_order": {"agree": 63, "disagree": 6, "too_close_to_tell": 9}, "mean_difference": -0.105, "mean_absolute_difference_as_percent_of_the_mean_size": 5.5, "mean_absolute_difference_in_changes_between_members_as_percent_of_their_mean_size": 37.3}, "one-shot HSE06 against r²SCAN+rVV10": {"on_each_member's_sign": {"agree": 13, "disagree": 0}, "on_each_pair's_order": {"agree": 70, "disagree": 2, "too_close_to_tell": 6}, "mean_difference": -0.382, "mean_absolute_difference_as_percent_of_the_mean_size": 19.3, "mean_absolute_difference_in_changes_between_members_as_percent_of_their_mean_size": 20.6}, "HSE06 against r²SCAN+rVV10": {"on_each_member's_sign": {"agree": 11, "disagree": 0}, "on_each_pair's_order": {"agree": 50, "disagree": 1, "too_close_to_tell": 4}, "mean_difference": -0.376, "mean_absolute_difference_as_percent_of_the_mean_size": 19.1, "mean_absolute_difference_in_changes_between_members_as_percent_of_their_mean_size": 17.8}}}, {"quantity": "the film's energy over the compound's usual crystal, in meV per cation", "methods_and_checks": ["Single points, in VASP unless another code is named, on r²SCAN+rVV10 structures that the learned potential PET-MAD searched, at 0 K with static nuclei. One-shot HSE06 is HSE06's energy and levels on r²SCAN+rVV10's orbitals, without self-consistency. r²SCAN+rVV10's bare surface energies, as means over Wulff shapes, against 17 measured on oxides, nearly all by calorimetry on powders: 28% off on average (our mark is 25%), and 7 are too large in size; the changes between them are 79% off (mark 50%), and 37 of 49 go the right way. This missed our marks. The measurements disagree too: monoclinic ZrO2 has 3.45 J/m² by its heat of solution (Radha et al., 2009), and 1.93 by that of adsorbing water (Drazin and Castro, 2015). r²SCAN+rVV10's shifts of the outer atoms, against 18 from diffraction on TiO2, Al2O3, MgO and ZnO: 64% off on average (our mark is 40%), and 12 are too large in size; 16 of 18 have the right sign. This missed our marks. A search with twice the effort, from another seed, found a lower form, by over 0.02 J/m², in 0 of 40 bare films that keep their phase. The largest gain was 0.00 J/m², or 0% of their mean surface energy. The records give the forms so found, but a film with no such start may have missed as much."], "members": [{"member": "antipolar orthorhombic (Pbca), (001)", "note": "It was cut through a plane of cations, which left at least one face grooved or stepped, with its outer plane only partly filled. Its layers here are equal groups of cations in order of their heights as cut, and one may span two planes.", "r²SCAN+rVV10": 448.8, "r²SCAN": 411.9, "PBEsol": 381.6, "LDA": 417.8, "one-shot HSE06": 394.0}, {"member": "antipolar orthorhombic (Pbca), (010)", "r²SCAN+rVV10": 435.3, "r²SCAN": 402.0, "PBEsol": 376.7, "LDA": 409.1, "one-shot HSE06": 382.9}, {"member": "antipolar orthorhombic (Pbca), (100)", "r²SCAN+rVV10": 483.7, "r²SCAN": 451.3, "PBEsol": 419.3, "LDA": 451.4, "one-shot HSE06": 436.8, "HSE06": 436.4}, {"member": "monoclinic (P2₁/c), (001)", "r²SCAN+rVV10": 401.3, "r²SCAN": 347.9, "PBEsol": 336.9, "LDA": 396.3, "one-shot HSE06": 321.1, "HSE06": 320.6}, {"member": "monoclinic (P2₁/c), (010)", "r²SCAN+rVV10": 354.1, "r²SCAN": 307.9, "PBEsol": 293.2, "LDA": 344.9, "one-shot HSE06": 285.7, "HSE06": 285.5}, {"member": "monoclinic (P2₁/c), (100)", "r²SCAN+rVV10": 441.9, "r²SCAN": 392.7, "PBEsol": 363.1, "LDA": 410.6, "one-shot HSE06": 367.7, "HSE06": 366.9}, {"member": "non-polar orthorhombic (Pbcn), (001)", "r²SCAN+rVV10": 558.0, "r²SCAN": 485.2, "PBEsol": 497.8, "LDA": 591.2, "one-shot HSE06": 431.5, "HSE06": 432.5}, {"member": "non-polar orthorhombic (Pbcn), (010)", "r²SCAN+rVV10": 459.4, "r²SCAN": 393.8, "PBEsol": 412.6, "LDA": 501.8, "one-shot HSE06": 349.1, "HSE06": 350.4}, {"member": "non-polar orthorhombic (Pbcn), (100)", "note": "A film that we count as having left this phase is 0.15 J/m² lower in r²SCAN+rVV10. Any faces with which it leaves its phase are passed over, so its faces needn't be those that it has at other thicknesses.", "r²SCAN+rVV10": 654.2, "r²SCAN": 577.9, "PBEsol": 576.1, "LDA": 670.8, "one-shot HSE06": 518.4, "HSE06": 518.9}, {"member": "polar orthorhombic (Pca2₁), (001)", "note": "It has left its phase, as it was cut, and its middle fits the monoclinic (P2₁/c) crystal.", "r²SCAN+rVV10": 408.8, "r²SCAN": 357.2, "PBEsol": 343.2, "LDA": 398.9, "one-shot HSE06": 329.4, "HSE06": 328.8}, {"member": "polar orthorhombic (Pca2₁), (010)", "note": "A film that we count as having left this phase is 0.12 J/m² lower in r²SCAN+rVV10. Any faces with which it leaves its phase are passed over, so its faces needn't be those that it has at other thicknesses.", "r²SCAN+rVV10": 495.0, "r²SCAN": 461.2, "PBEsol": 429.3, "LDA": 462.6, "one-shot HSE06": 446.0, "HSE06": 445.4}, {"member": "polar orthorhombic (Pca2₁), (100)", "r²SCAN+rVV10": 413.2, "r²SCAN": 374.8, "PBEsol": 363.6, "LDA": 407.2, "one-shot HSE06": 356.2, "HSE06": 356.0}, {"member": "tetragonal (P4₂/nmc), (001)", "r²SCAN+rVV10": 435.5, "r²SCAN": 399.1, "PBEsol": 386.1, "LDA": 426.4, "one-shot HSE06": 385.3, "HSE06": 384.3}, {"member": "tetragonal (P4₂/nmc), (110)", "note": "A film that we count as having left this phase is 0.56 J/m² lower in r²SCAN+rVV10. Any faces with which it leaves its phase are passed over, so its faces needn't be those that it has at other thicknesses.", "r²SCAN+rVV10": 516.5, "r²SCAN": 474.8, "PBEsol": 460.0, "LDA": 510.5, "one-shot HSE06": 458.6, "HSE06": 457.5}], "agreement": {"margin": 3.0, "all methods": {"on_each_member's_sign": {"agree": 14, "disagree": 0}, "on_each_pair's_order": {"agree": 74, "disagree": 13, "too_close_to_tell": 4}}, "r²SCAN against r²SCAN+rVV10": {"on_each_member's_sign": {"agree": 14, "disagree": 0}, "on_each_pair's_order": {"agree": 84, "disagree": 5, "too_close_to_tell": 2}, "mean_difference": -47.7, "mean_absolute_difference_as_percent_of_the_mean_size": 10.3, "mean_absolute_difference_in_changes_between_members_as_percent_of_their_mean_size": 20.3}, "PBEsol against r²SCAN+rVV10": {"on_each_member's_sign": {"agree": 14, "disagree": 0}, "on_each_pair's_order": {"agree": 86, "disagree": 3, "too_close_to_tell": 2}, "mean_difference": -61.9, "mean_absolute_difference_as_percent_of_the_mean_size": 13.3, "mean_absolute_difference_in_changes_between_members_as_percent_of_their_mean_size": 13.4}, "LDA against r²SCAN+rVV10": {"on_each_member's_sign": {"agree": 14, "disagree": 0}, "on_each_pair's_order": {"agree": 83, "disagree": 4, "too_close_to_tell": 4}, "mean_difference": -7.59, "mean_absolute_difference_as_percent_of_the_mean_size": 4.5, "mean_absolute_difference_in_changes_between_members_as_percent_of_their_mean_size": 32.3}, "one-shot HSE06 against r²SCAN+rVV10": {"on_each_member's_sign": {"agree": 14, "disagree": 0}, "on_each_pair's_order": {"agree": 80, "disagree": 10, "too_close_to_tell": 1}, "mean_difference": -74.5, "mean_absolute_difference_as_percent_of_the_mean_size": 16.0, "mean_absolute_difference_in_changes_between_members_as_percent_of_their_mean_size": 39.1}, "HSE06 against r²SCAN+rVV10": {"on_each_member's_sign": {"agree": 12, "disagree": 0}, "on_each_pair's_order": {"agree": 59, "disagree": 7}, "mean_difference": -78.2, "mean_absolute_difference_as_percent_of_the_mean_size": 16.7, "mean_absolute_difference_in_changes_between_members_as_percent_of_their_mean_size": 37.2}}}, {"quantity": "the film's gap, in eV", "methods_and_checks": ["Single points, in VASP unless another code is named, on r²SCAN+rVV10 structures that the learned potential PET-MAD searched, at 0 K with static nuclei. One-shot HSE06 is HSE06's energy and levels on r²SCAN+rVV10's orbitals, without self-consistency. The crystals' ionisation energies in HSE06, one-shot or self-consistent, against 9 from photoemission on oxides and GaN: 7% off on average (our mark is 10%), and 3 are too large in size; the changes between them are 71% off (mark 50%), and 24 of 27 go the right way. This missed our marks. A search with twice the effort, from another seed, found a lower form, by over 0.02 J/m², in 0 of 40 bare films that keep their phase. The largest gain was 0.00 J/m², or 0% of their mean surface energy. The records give the forms so found, but a film with no such start may have missed as much. One-shot gaps are wider than self-consistent ones by 10% in TiO2, 32% in CeO2, and within 5% of them in our other compounds that had both."], "members": [{"member": "antipolar orthorhombic (Pbca), (001)", "note": "It was cut through a plane of cations, which left at least one face grooved or stepped, with its outer plane only partly filled. Its layers here are equal groups of cations in order of their heights as cut, and one may span two planes.", "r²SCAN+rVV10": 3.85, "one-shot HSE06": 5.04}, {"member": "antipolar orthorhombic (Pbca), (010)", "r²SCAN+rVV10": 3.44, "one-shot HSE06": 4.66}, {"member": "antipolar orthorhombic (Pbca), (100)", "r²SCAN+rVV10": 4.12, "one-shot HSE06": 5.33, "HSE06": 5.22}, {"member": "monoclinic (P2₁/c), (001)", "r²SCAN+rVV10": 3.8, "one-shot HSE06": 5.01, "HSE06": 4.89}, {"member": "monoclinic (P2₁/c), (010)", "r²SCAN+rVV10": 4.05, "one-shot HSE06": 5.25, "HSE06": 5.16}, {"member": "monoclinic (P2₁/c), (100)", "r²SCAN+rVV10": 3.98, "one-shot HSE06": 5.17, "HSE06": 5.04}, {"member": "non-polar orthorhombic (Pbcn), (001)", "r²SCAN+rVV10": 4.11, "one-shot HSE06": 5.24, "HSE06": 5.14}, {"member": "non-polar orthorhombic (Pbcn), (010)", "r²SCAN+rVV10": 3.7, "one-shot HSE06": 4.95, "HSE06": 4.84}, {"member": "non-polar orthorhombic (Pbcn), (100)", "note": "A film that we count as having left this phase is 0.15 J/m² lower in r²SCAN+rVV10. Any faces with which it leaves its phase are passed over, so its faces needn't be those that it has at other thicknesses.", "r²SCAN+rVV10": 4.58, "one-shot HSE06": 5.66, "HSE06": 5.59}, {"member": "polar orthorhombic (Pca2₁), (001)", "note": "It has left its phase, as it was cut, and its middle fits the monoclinic (P2₁/c) crystal.", "r²SCAN+rVV10": 4.06, "one-shot HSE06": 5.27, "HSE06": 5.14}, {"member": "polar orthorhombic (Pca2₁), (010)", "note": "A film that we count as having left this phase is 0.12 J/m² lower in r²SCAN+rVV10. Any faces with which it leaves its phase are passed over, so its faces needn't be those that it has at other thicknesses.", "r²SCAN+rVV10": 4.19, "one-shot HSE06": 5.35, "HSE06": 5.25}, {"member": "polar orthorhombic (Pca2₁), (100)", "r²SCAN+rVV10": 3.79, "one-shot HSE06": 5.02, "HSE06": 4.9}, {"member": "tetragonal (P4₂/nmc), (001)", "r²SCAN+rVV10": 4.07, "one-shot HSE06": 5.31, "HSE06": 5.19}, {"member": "tetragonal (P4₂/nmc), (110)", "note": "A film that we count as having left this phase is 0.56 J/m² lower in r²SCAN+rVV10. Any faces with which it leaves its phase are passed over, so its faces needn't be those that it has at other thicknesses.", "r²SCAN+rVV10": 3.98, "one-shot HSE06": 5.21, "HSE06": 5.09}], "agreement": {"margin": 0.05, "all methods": {"on_each_member's_sign": {"agree": 14, "disagree": 0}, "on_each_pair's_order": {"agree": 73, "disagree": 0, "too_close_to_tell": 18}}, "one-shot HSE06 against r²SCAN+rVV10": {"on_each_member's_sign": {"agree": 14, "disagree": 0}, "on_each_pair's_order": {"agree": 75, "disagree": 0, "too_close_to_tell": 16}, "mean_difference": 1.2, "mean_absolute_difference_as_percent_of_the_mean_size": 30.1, "mean_absolute_difference_in_changes_between_members_as_percent_of_their_mean_size": 16.9}, "HSE06 against r²SCAN+rVV10": {"on_each_member's_sign": {"agree": 12, "disagree": 0}, "on_each_pair's_order": {"agree": 52, "disagree": 0, "too_close_to_tell": 14}, "mean_difference": 1.08, "mean_absolute_difference_as_percent_of_the_mean_size": 26.9, "mean_absolute_difference_in_changes_between_members_as_percent_of_their_mean_size": 17.9}}}, {"quantity": "the crystal's ionisation energy through the film's faces, as their mean, in eV", "methods_and_checks": ["Single points, in VASP unless another code is named, on r²SCAN+rVV10 structures that the learned potential PET-MAD searched, at 0 K with static nuclei. One-shot HSE06 is HSE06's energy and levels on r²SCAN+rVV10's orbitals, without self-consistency. The crystals' ionisation energies in HSE06, one-shot or self-consistent, against 9 from photoemission on oxides and GaN: 7% off on average (our mark is 10%), and 3 are too large in size; the changes between them are 71% off (mark 50%), and 24 of 27 go the right way. This missed our marks. A search with twice the effort, from another seed, found a lower form, by over 0.02 J/m², in 0 of 40 bare films that keep their phase. The largest gain was 0.00 J/m², or 0% of their mean surface energy. The records give the forms so found, but a film with no such start may have missed as much. One-shot gaps are wider than self-consistent ones by 10% in TiO2, 32% in CeO2, and within 5% of them in our other compounds that had both."], "members": [{"member": "antipolar orthorhombic (Pbca), (001)", "note": "It was cut through a plane of cations, which left at least one face grooved or stepped, with its outer plane only partly filled. Its layers here are equal groups of cations in order of their heights as cut, and one may span two planes.", "r²SCAN+rVV10": 7.78, "one-shot HSE06": 8.53}, {"member": "antipolar orthorhombic (Pbca), (010)", "r²SCAN+rVV10": 8.66, "one-shot HSE06": 9.42}, {"member": "antipolar orthorhombic (Pbca), (100)", "r²SCAN+rVV10": 7.82, "one-shot HSE06": 8.58, "HSE06": 8.58}, {"member": "monoclinic (P2₁/c), (001)", "r²SCAN+rVV10": 7.66, "one-shot HSE06": 8.4, "HSE06": 8.38}, {"member": "monoclinic (P2₁/c), (010)", "r²SCAN+rVV10": 8.15, "one-shot HSE06": 8.89, "HSE06": 8.9}, {"member": "monoclinic (P2₁/c), (100)", "r²SCAN+rVV10": 7.82, "one-shot HSE06": 8.56, "HSE06": 8.56}, {"member": "non-polar orthorhombic (Pbcn), (001)", "r²SCAN+rVV10": 7.49, "one-shot HSE06": 8.24, "HSE06": 8.23}, {"member": "non-polar orthorhombic (Pbcn), (010)", "r²SCAN+rVV10": 7.85, "one-shot HSE06": 8.61, "HSE06": 8.59}, {"member": "non-polar orthorhombic (Pbcn), (100)", "note": "A film that we count as having left this phase is 0.15 J/m² lower in r²SCAN+rVV10. Any faces with which it leaves its phase are passed over, so its faces needn't be those that it has at other thicknesses.", "r²SCAN+rVV10": 7.92, "one-shot HSE06": 8.67, "HSE06": 8.67}, {"member": "polar orthorhombic (Pca2₁), (001)", "note": "It has left its phase, as it was cut, and its middle fits the monoclinic (P2₁/c) crystal."}, {"member": "polar orthorhombic (Pca2₁), (010)", "note": "A film that we count as having left this phase is 0.12 J/m² lower in r²SCAN+rVV10. Any faces with which it leaves its phase are passed over, so its faces needn't be those that it has at other thicknesses.", "r²SCAN+rVV10": 7.68, "one-shot HSE06": 8.43, "HSE06": 8.43}, {"member": "polar orthorhombic (Pca2₁), (100)", "r²SCAN+rVV10": 7.9, "one-shot HSE06": 8.65, "HSE06": 8.65}, {"member": "tetragonal (P4₂/nmc), (001)", "r²SCAN+rVV10": 8.25, "one-shot HSE06": 8.97, "HSE06": 8.98}, {"member": "tetragonal (P4₂/nmc), (110)", "note": "A film that we count as having left this phase is 0.56 J/m² lower in r²SCAN+rVV10. Any faces with which it leaves its phase are passed over, so its faces needn't be those that it has at other thicknesses.", "r²SCAN+rVV10": 7.99, "one-shot HSE06": 8.7, "HSE06": 8.69}], "agreement": {"margin": 0.05, "all methods": {"on_each_member's_sign": {"agree": 13, "disagree": 0}, "on_each_pair's_order": {"agree": 68, "disagree": 0, "too_close_to_tell": 10}}, "one-shot HSE06 against r²SCAN+rVV10": {"on_each_member's_sign": {"agree": 13, "disagree": 0}, "on_each_pair's_order": {"agree": 68, "disagree": 0, "too_close_to_tell": 10}, "mean_difference": 0.745, "mean_absolute_difference_as_percent_of_the_mean_size": 9.4, "mean_absolute_difference_in_changes_between_members_as_percent_of_their_mean_size": 4.9}, "HSE06 against r²SCAN+rVV10": {"on_each_member's_sign": {"agree": 11, "disagree": 0}, "on_each_pair's_order": {"agree": 47, "disagree": 0, "too_close_to_tell": 8}, "mean_difference": 0.739, "mean_absolute_difference_as_percent_of_the_mean_size": 9.4, "mean_absolute_difference_in_changes_between_members_as_percent_of_their_mean_size": 7.3}}}, {"quantity": "the mean surface stress, in N/m", "methods_and_checks": ["Single points, in VASP unless another code is named, on r²SCAN+rVV10 structures that the learned potential PET-MAD searched, at 0 K with static nuclei. One-shot HSE06 is HSE06's energy and levels on r²SCAN+rVV10's orbitals, without self-consistency. It hasn't been checked against measurements. A search with twice the effort, from another seed, found a lower form, by over 0.02 J/m², in 0 of 40 bare films that keep their phase. The largest gain was 0.00 J/m², or 0% of their mean surface energy. The records give the forms so found, but a film with no such start may have missed as much."], "members": [{"member": "antipolar orthorhombic (Pbca), (001)", "note": "It was cut through a plane of cations, which left at least one face grooved or stepped, with its outer plane only partly filled. Its layers here are equal groups of cations in order of their heights as cut, and one may span two planes.", "r²SCAN+rVV10": 0.07}, {"member": "antipolar orthorhombic (Pbca), (010)", "r²SCAN+rVV10": -1.99}, {"member": "antipolar orthorhombic (Pbca), (100)", "r²SCAN+rVV10": -0.79}, {"member": "monoclinic (P2₁/c), (001)", "r²SCAN+rVV10": 3.56}, {"member": "monoclinic (P2₁/c), (010)", "r²SCAN+rVV10": 2.78}, {"member": "monoclinic (P2₁/c), (100)", "r²SCAN+rVV10": 0.14}, {"member": "non-polar orthorhombic (Pbcn), (001)", "r²SCAN+rVV10": -0.15}, {"member": "non-polar orthorhombic (Pbcn), (010)", "r²SCAN+rVV10": 2.15}, {"member": "non-polar orthorhombic (Pbcn), (100)", "note": "A film that we count as having left this phase is 0.15 J/m² lower in r²SCAN+rVV10. Any faces with which it leaves its phase are passed over, so its faces needn't be those that it has at other thicknesses.", "r²SCAN+rVV10": -2.06}, {"member": "polar orthorhombic (Pca2₁), (001)", "note": "It has left its phase, as it was cut, and its middle fits the monoclinic (P2₁/c) crystal."}, {"member": "polar orthorhombic (Pca2₁), (010)", "note": "A film that we count as having left this phase is 0.12 J/m² lower in r²SCAN+rVV10. Any faces with which it leaves its phase are passed over, so its faces needn't be those that it has at other thicknesses.", "r²SCAN+rVV10": -0.56}, {"member": "polar orthorhombic (Pca2₁), (100)", "r²SCAN+rVV10": 1.06}, {"member": "tetragonal (P4₂/nmc), (001)", "r²SCAN+rVV10": 2.15}, {"member": "tetragonal (P4₂/nmc), (110)", "note": "A film that we count as having left this phase is 0.56 J/m² lower in r²SCAN+rVV10. Any faces with which it leaves its phase are passed over, so its faces needn't be those that it has at other thicknesses.", "r²SCAN+rVV10": 3.83}]}, {"quantity": "the vacuum's level beside the polarisation's negative face, over that beside its positive one, in eV", "methods_and_checks": ["Single points, in VASP unless another code is named, on r²SCAN+rVV10 structures that the learned potential PET-MAD searched, at 0 K with static nuclei. One-shot HSE06 is HSE06's energy and levels on r²SCAN+rVV10's orbitals, without self-consistency. It hasn't been checked against measurements. A search with twice the effort, from another seed, found a lower form, by over 0.02 J/m², in 0 of 40 bare films that keep their phase. The largest gain was 0.00 J/m², or 0% of their mean surface energy. The records give the forms so found, but a film with no such start may have missed as much."], "members": [{"member": "polar orthorhombic (Pca2₁), (001)", "note": "It has left its phase, as it was cut, and its middle fits the monoclinic (P2₁/c) crystal.", "r²SCAN+rVV10": 0.0, "r²SCAN": 0.0, "PBEsol": 0.0, "LDA": 0.0}, {"member": "polar orthorhombic (Pca2₁), (100)", "r²SCAN+rVV10": 0.3, "r²SCAN": 0.3, "PBEsol": 0.27, "LDA": 0.26}], "agreement": {"margin": 0.05, "all methods": {"on_each_member's_sign": {"agree": 1, "disagree": 0, "too_close_to_tell": 1}, "on_each_pair's_order": {"agree": 1, "disagree": 0}}, "r²SCAN against r²SCAN+rVV10": {"on_each_member's_sign": {"agree": 1, "disagree": 0, "too_close_to_tell": 1}, "on_each_pair's_order": {"agree": 1, "disagree": 0}, "mean_difference": 0.0, "mean_absolute_difference_as_percent_of_the_mean_size": 0.0, "mean_absolute_difference_in_changes_between_members_as_percent_of_their_mean_size": 0.0}, "PBEsol against r²SCAN+rVV10": {"on_each_member's_sign": {"agree": 1, "disagree": 0, "too_close_to_tell": 1}, "on_each_pair's_order": {"agree": 1, "disagree": 0}, "mean_difference": -0.015, "mean_absolute_difference_as_percent_of_the_mean_size": 10.0, "mean_absolute_difference_in_changes_between_members_as_percent_of_their_mean_size": 10.0}, "LDA against r²SCAN+rVV10": {"on_each_member's_sign": {"agree": 1, "disagree": 0, "too_close_to_tell": 1}, "on_each_pair's_order": {"agree": 1, "disagree": 0}, "mean_difference": -0.02, "mean_absolute_difference_as_percent_of_the_mean_size": 13.3, "mean_absolute_difference_in_changes_between_members_as_percent_of_their_mean_size": 13.3}}}, {"quantity": "the polar shift in the film's middle, as a percentage of the crystal's", "methods_and_checks": ["Single points, in VASP unless another code is named, on r²SCAN+rVV10 structures that the learned potential PET-MAD searched, at 0 K with static nuclei. One-shot HSE06 is HSE06's energy and levels on r²SCAN+rVV10's orbitals, without self-consistency. It hasn't been checked against measurements. A search with twice the effort, from another seed, found a lower form, by over 0.02 J/m², in 0 of 40 bare films that keep their phase. The largest gain was 0.00 J/m², or 0% of their mean surface energy. The records give the forms so found, but a film with no such start may have missed as much."], "members": [{"member": "polar orthorhombic (Pca2₁), (001)", "note": "It has left its phase, as it was cut, and its middle fits the monoclinic (P2₁/c) crystal."}, {"member": "polar orthorhombic (Pca2₁), (010)", "note": "A film that we count as having left this phase is 0.12 J/m² lower in r²SCAN+rVV10. Any faces with which it leaves its phase are passed over, so its faces needn't be those that it has at other thicknesses.", "r²SCAN+rVV10": 102.0}, {"member": "polar orthorhombic (Pca2₁), (100)", "r²SCAN+rVV10": 91.0}]}]}